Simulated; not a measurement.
{"formula": "Sr2Pd3Sb2As", "space_group": "Immm", "property": "electric field gradients and quadrupole couplings", "method": {"name": "r²SCAN", "program": "dft", "known_error": "In our tests on 74 crystals, 83 quadrupole couplings of various elements lay typically 10% from the measured ones, and within 25% four times in five, though small ones can be far off."}, "notes": ["The gradients are for atoms at rest. Vzz is the tensor's principal value of largest size. A coupling is the size of eQVzz/h, for the isotope's tabulated quadrupole moment Q (Stone, IAEA, INDC(NDS)-0833, 2021). A site's number counts its element's sites in the structure's order.", "Spin–orbit coupling is left out, which can move the gradients at and beside Sb. In our tests it moved some heavy elements' by next to nothing, and Bi's in Bi₂Se₃ by over half."], "values": {"sites": {"Sr1": {"Vzz_1e21_V_per_m2": 2.03, "asymmetry": 0.06, "isotope": "87Sr", "quadrupole_coupling_size_MHz": 15.0, "highest_NQR_line_MHz": 2.49}, "Sr2": {"Vzz_1e21_V_per_m2": 1.37, "asymmetry": 0.19, "isotope": "87Sr", "quadrupole_coupling_size_MHz": 10.1, "highest_NQR_line_MHz": 1.68}, "Pd1": {"Vzz_1e21_V_per_m2": null}, "Pd2": {"Vzz_1e21_V_per_m2": null}, "Pd3": {"Vzz_1e21_V_per_m2": null}, "Pd4": {"Vzz_1e21_V_per_m2": null}, "Sb1": {"Vzz_1e21_V_per_m2": 22.3, "asymmetry": 0.1, "isotope": "121Sb", "quadrupole_coupling_size_MHz": 293, "highest_NQR_line_MHz": 87.7}, "Sb2": {"Vzz_1e21_V_per_m2": 11.8, "asymmetry": 0.17, "isotope": "121Sb", "quadrupole_coupling_size_MHz": 155, "highest_NQR_line_MHz": 46.1}, "As": {"Vzz_1e21_V_per_m2": 17.7, "asymmetry": 0.3, "Vzz_axis": "along c (towards a neighbouring Sb)", "isotope": "75As", "quadrupole_coupling_size_MHz": 133, "highest_NQR_line_MHz": 67.6}}}, "structure": {"cell": {"a": 4.528, "b": 4.508, "c": 37.097}, "sites": [["Sr", "4i", 0, 0, 0.1746], ["Sr", "4j", 0.5, 0, 0.0733], ["Pd", "2a", 0, 0, 0], ["Pd", "2c", 0.5, 0.5, 0], ["Pd", "4j", 0.5, 0, 0.2508], ["Pd", "4j", 0.5, 0, 0.3876], ["Sb", "4i", 0, 0, 0.2876], ["Sb", "4j", 0.5, 0, 0.4587], ["As", "4i", 0, 0, 0.3613]], "relaxed_in": "r²SCAN", "starting_structure": "a calculated one, made by putting other elements into a structure from the Materials Project or the Crystallography Open Database and relaxing it with the learned potential PET-OMat"}, "ground_state": {"method": "r²SCAN", "program": "dft", "energy_above_hull_meV_per_atom": 1, "magnetic_order": "none"}, "notes_on_the_results": {"notes": ["In 10²¹ V/m², Vzz comes out as +4.32 (asymmetry 0.19) at Pd1, +4.01 (asymmetry 0.37) at Pd2, +0.8 (asymmetry 0.34) at Pd3 and +11.6 (asymmetry 0.71) at Pd4. That isn't given as a value, since it's what is left of large parts that cancel, on which our codes have disagreed.", "By Löwdin's projections, As's p orbital along the axis of Vzz holds 1.06 electrons, and the two across it 1.37 each on average. These counts move charge from anions to cations, so they compare only between sites with like neighbours, and to about 0.03 electron. In our tests such counts followed large changes of a gradient, but not always those of about 10%.", "At Sr1, Sr2, Sb1 and Sb2, a coarser mesh of k-points may change the gradient by up to a quarter, or by 0.04 × 10²¹ V/m² where it is small."]}, "run_times": {"this_property": ["r²SCAN single point with electric field gradients, 2 runs (16 atoms): 21 s (256 k-points) and 50 s (512 k-points) on 16 vCPUs (AMD EPYC).", "r²SCAN single point (16 atoms, 256 k-points): 37 s on 16 vCPUs (AMD EPYC).", "Together these used 29 vCPU-minutes."]}}